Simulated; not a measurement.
{"formula": "TlAgSe", "space_group": "P-6m2", "property": "relaxed structure and formation energy", "method": {"name": "r²SCAN+rVV10", "program": "our DFT code"}, "notes": ["A learned potential took the relaxation's first steps, and DFT finished it. No distortion of lower symmetry was looked for, except any that an order of spins or orbitals brings, so the crystal may be unstable against one.", "The hull is built from a list of measured and predicted phases of these elements, in the same method. Most of those were relaxed by a learned potential and then loosely by DFT, which in a few left the potential's cell as it was.", "In our tests the cohesive energies of 22 transition metals missed by 0.4 eV per atom on average, and a compound carries its elements' errors in proportion.", "Without spin–orbit coupling, which lowers free atoms of Tl, Pb, Bi and Po, the cohesive energy is too high.", "The formation energy is relative to hcp Tl, fcc Ag and trigonal Se.", "r²SCAN+rVV10 puts Cu's and Ag's filled d levels too high, so such a compound's gap is typically 0.6 to 1.1 eV too narrow, and can close."], "caution": "Some of these results are doubtful; see the notes after them.", "structure": {"cell": {"a": 4.5, "c": 4.409}, "sites": [["Tl", "1a", 0, 0, 0], ["Ag", "1d", "1/3", "2/3", 0.5], ["Se", "1f", "2/3", "1/3", 0.5]], "relaxed_in": "r²SCAN+rVV10", "before_relaxation": {"source": "a calculated one from the Alexandria database", "space_group": "P-6m2", "cell": {"a": 4.545, "c": 4.592}, "sites": [["Tl", "1a", 0, 0, 0], ["Ag", "1d", "1/3", "2/3", 0.5], ["Se", "1f", "2/3", "1/3", 0.5]]}}, "values": {"formation_energy_eV_per_atom": -0.275, "energy_above_hull_meV_per_atom": 29, "cohesive_energy_eV_per_atom": 3.02, "band_gap_eV": 0.0, "states_at_fermi_level_per_eV_per_atom": 0.016, "unenhanced_sommerfeld_coefficient_mJ_per_K2_per_mol_of_atoms": 0.04, "density_g_per_cm3": 8.4, "volume_Å3_per_atom": 25.77, "magnetic_order": "none", "formation_energy_with_spin_orbit_eV_per_atom": -0.231, "band_gap_with_spin_orbit_eV": 0.0, "states_at_fermi_level_with_spin_orbit_per_eV_per_atom": null, "dimensions_of_bonding": 3, "is_polar": false, "nearest_neighbours_Å": {"Ag–Se": 2.6, "Tl–Se": 3.41}, "neighbours": {"Tl": "6 Se at 3.41 Å and 6 Ag at 3.41 Å [TlSe₆ trigonal prism]", "Ag": "3 Se at 2.60 Å and 6 Tl at 3.41 Å [AgSe₃ trigonal plane]", "Se": "3 Ag at 2.60 Å and 6 Tl at 3.41 Å [SeAg₃ trigonal plane]"}, "lowest_mixture_of_other_formulas": [{"formula": "Tl3AgSe2", "space_group": "P2_1/c", "share_of_atoms": 0.5, "formation_energy_eV_per_atom": -0.361, "structure_is_by_analogy": true}, {"formula": "TlAg3Se2", "space_group": "Pbcn", "share_of_atoms": 0.5, "formation_energy_eV_per_atom": -0.214, "structure_is_by_analogy": true}], "energy_above_that_mixture_meV_per_atom": 13}, "measured": ["Measured on AgTlSe (TiNiSi type, Pnma): density 8.93 g/cm³ (X-ray diffraction).", "Measured on AgTlSe (phase not stated): formation enthalpy -74.3 kJ/mol (298 K, EMF).", "Measured on AgTlSe (phase not stated): formation enthalpy -75.8 kJ/mol, or -0.262 eV/atom (298 K, EMF).", "Measured on AgTlSe (phase not stated): formation enthalpy -75.8 kJ/mol (298 K, EMF).", "Measured on TlAgSe (Pnma): volume 25.11 Å³/atom (diffraction)."], "notes_on_the_results": {"notes": ["The values with spin–orbit coupling rest on a further run, with no atom moved. All the others leave it out. In our tests on six compounds, our DFT code and VASP differed by 0.01 eV per atom on average in the coupling's effect on the formation energy. The states vary steeply with energy near the Fermi level, so their average can be far from the density at that level itself.", "The states at the Fermi level are averaged over about 0.1 eV. The mesh of k-points doesn't resolve so few, so they and the Sommerfeld coefficient are only rough.", "Through its 6 Se, Tl shares faces with 2 Tl, edges with 6 Tl and 6 Ag, and corners with 12 Tl (Tl–Se–Tl 135°) and 6 Ag. Through its 3 Se, Ag shares edges with 6 Tl, and corners with 6 Tl and 6 Ag (Ag–Se–Ag 120°).", "The crystal lies 29 meV per atom above another structure of this formula, one from the Materials Project in space group Pnma. That structure has a formation energy of −0.304 eV per atom and 24.1 Å³ per atom, and is listed with 12 atoms in its primitive cell. On its own mesh of k-points, that structure's gap is 0.9 eV in r²SCAN+rVV10 (a full calculation, which looks between those k-points, may find it up to 1 eV narrower, or closed). The Materials Project or the COD lists a sample in that space group.", "No moments survive from a start with parallel spins.", "Any gap is under 0.05 eV, as the valence and conduction bands touch or nearly do.", "With spin–orbit coupling it has no gap, as the valence and conduction bands overlap by at least 0.38 eV. Without it there is none, as they touch.", "No value is given for the states at the Fermi level with spin–orbit coupling, since the states vary too steeply with energy there for an average to describe them."], "on_the_method": {"known_error": "On compounds with a large volume per atom in our tests, it missed measured formation enthalpies by 0.06 eV per atom and volumes by 1.7% on average. Its competing phases and elements may have used any of our builds. Put on one zero, their energies agreed within 0.13 meV per atom in nine of ten, but about one magnetic run in fifty ended in another state."}}, "run_times": {"relaxation_and_ground_state": ["The learned potential PET-MAD, first guess at the structure, which DFT may not use (3 atoms): 11 s on 4 vCPUs (AMD EPYC).", "Our DFT code, r²SCAN+rVV10 single point, 2 runs (3 atoms): 8 s (5×5×5 k-mesh, spin-polarised) and 10 s (640 k-points) on 4 vCPUs (Intel Xeon).", "Our DFT code, r²SCAN+rVV10 relaxation, 2 runs (3 atoms): 14 s (7×7×7 k-mesh, 6 steps) and 16 s (576 k-points, 5 steps) on 4 vCPUs (Intel Xeon).", "Our DFT code, r²SCAN+rVV10 single point with band energies, 3 runs (3 atoms, 7×7×7 k-mesh): from 9 s (bands at 35 k-points) to 16 s (bands at 135 k-points) on 4 vCPUs (Intel Xeon), summing to 35 s.", "Our DFT code, r²SCAN+rVV10 single point with band energies (3 atoms, 7×7×7 k-mesh, bands at 699 k-points): 11 s on 16 vCPUs (Intel Xeon).", "Our DFT code, r²SCAN+rVV10 single point with density of states (3 atoms, 13×13×13 k-mesh): 34 s on 4 vCPUs (Intel Xeon).", "Our DFT code, r²SCAN+rVV10+SOC single point with density of states (3 atoms, 13×13×13 k-mesh): 19 s on 16 vCPUs (Intel Xeon).", "Our DFT code, r²SCAN+rVV10+SOC single point with band energies (3 atoms, 13×13×13 k-mesh, bands at 9 k-points): 16 s on 16 vCPUs (Intel Xeon).", "Together these used 21 vCPU-minutes."]}}